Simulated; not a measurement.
{"formula": "BaRhO3", "space_group": "P6_3/mmc", "property": "magnetocrystalline anisotropy and orbital moments", "method": {"name": "r²SCAN with spin–orbit coupling, by second variation with a local stand-in for r²SCAN's exchange–correlation kernel in the spins' response", "program": "dft", "known_error": "On 20 ferromagnetic metals in our tests, given their measured structures and orders, it had the measured easy direction for 15 and the anisotropy constant within a factor of two for 10, but another order can reverse its sign."}, "notes": ["These values belong to the calculated collinear order, which may well not be the real one, and another order would have others.", "The finest k-mesh has 1,568 points, with 154 empty bands and a smearing of 0.1 eV.", "An element's sites are numbered as they come in the structure.", "The remaining notes are on the crystal's structure and ground state.", "A real form can lie above another if it is made at high pressure or temperature. DFT can also misrank two forms, as r²SCAN puts rutile above anatase, and hcp Co above bcc.", "Without a U, r²SCAN can turn an insulating oxide or halide with moments into a metal.", "r²SCAN can give a metal moments that are too large, or that the real one lacks, and can choose the wrong order."], "caution": "The crystal's structure or ground state is in some doubt; see the notes after the results.", "values": {"anisotropy_constant_MJ_per_m3": null}, "structure": {"cell": {"a": 5.747, "c": 9.636}, "sites": [["Ba", "2a", 0, 0, 0], ["Ba", "2c", "1/3", "2/3", 0.25], ["Rh", "4f", "1/3", "2/3", 0.6138], ["O", "6g", 0.5, 0, 0], ["O", "6h", 0.8177, 0.6354, 0.25]], "relaxed_in": "r²SCAN", "starting_structure": "a measured one from the Crystallography Open Database"}, "ground_state": {"method": "r²SCAN", "program": "dft", "energy_above_hull_meV_per_atom": 15, "magnetic_order": "ferromagnetic"}, "notes_on_the_results": {"notes": ["None of the figures below is given as a value, since it is an oxide or a halide that comes out as a metal, which is often false and then spoils the anisotropy.", "Spin–orbit coupling is added to the collinear state by second variation. In r²SCAN the spin moments within atomic spheres are Rh 0.53, O1 0.17, O2 0.05 μB. The net spin moment gives μ₀M = 0.17 T.", "The easy axis comes out as c. Spins at right angles to it, along a, cost 0.59 meV per magnetic atom more, so K = 1.37 MJ/m³, to within about 0.46 from the k-points and their smearing.", "Orbital moments within atomic spheres, in second variation, with the spins along c and then along a, and positive where parallel to the atom's spin: Rh 0.089 and 0.040; O1 0.008 and 0.010; O2 0.006 and 0.003 μB.", "The remaining notes are on the crystal's structure and ground state.", "The crystal lies 15 meV per atom above another structure of this formula, one from our own calculations in space group Pnma.", "The Rh ions lie on a symmetry axis and, by a rough count from the net moment, may have their d level partly filled. Uniform strains that split it led to no clearly lower state, but no run started from a Jahn–Teller distortion that alternates from ion to ion. So r²SCAN could have missed a gap that needs such a distortion, or an order of the orbitals or charges.", "The ground state leaves out spin–orbit coupling, which is strong on Rh, and can change or remove the moments, and with them the order and any gap."]}, "run_times": {"this_property": ["r²SCAN single point with force-theorem magnetic anisotropy, 2 runs (20 atoms, 196 k-points, spin-polarised): 41 s and 1.8 min (1,568-point k-mesh for the non-self-consistent bands) on 16 vCPUs (AMD EPYC).", "pymatgen, Ewald sums of magnetic dipoles: 2 s on 4 vCPUs (Intel Xeon).", "Together these used 40 vCPU-minutes."]}}